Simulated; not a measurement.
{"formula": "TiBr4", "space_group": "Pa-3", "property": "relaxed structure and ground state", "method": {"name": "PBE", "program": "VASP 6.6.1", "in_general": "The crystal is relaxed with density functional theory in VASP, a plane-wave PAW code, using PBE, a GGA functional, with spin. DFT starts from a learned potential's guess (PET-MAD or PET-OMat) where that lies near the starting structure, and from the starting structure too where the guess goes far. A few collinear magnetic orders are tried wherever a moment survives, and the relaxation keeps the starting symmetry unless such an order lowers it. All this is at 0 K, for perfectly ordered crystals, without zero-point energy, spin–orbit coupling, a Hubbard U or long-range dispersion forces. VASP gives the energies, forces and stresses, and our own optimiser moves the atoms and the cell, with the stress corrected for the finite cutoff."}, "caution": "Some of these results are doubtful; see the notes after them.", "structure": {"cell": {"a": 12.488}, "sites": [["Ti", "8c", 0.1353, 0.1353, 0.1353], ["Br", "8c", 0.2432, 0.2432, 0.2432], ["Br", "24d", 0.022, 0.2431, 0.0328]], "relaxed_in": "PBE", "starting_structure": "a measured one from the Crystallography Open Database", "before_relaxation": {"space_group": "Pa-3", "cell": {"a": 11.258}, "sites": [["Ti", "8c", 0.1311, 0.1311, 0.1311], ["Br", "8c", 0.248, 0.248, 0.248], ["Br", "24d", 0.0094, 0.2482, 0.0165]]}}, "values": {"volume_Å3_per_atom": 48.69, "density_g_per_cm3": 2.51, "formation_energy_eV_per_atom": -1.239, "band_gap_eV": 2.86, "least_direct_gap_eV": 2.86, "magnetic_order": "none"}, "measured": ["Measured at an unlisted temperature: a = 11.258 Å (Zhurnal Neorganicheskoi Khimii 35, 882, 1990; COD 1535632). The relaxed volume is 36.5% larger. In the measured cell, the relaxed fractional coordinates put every atom within 0.24 Å of its measured place."], "notes_on_the_results": {"notes": ["Relaxed TiBr₄: space group Pa-3, 40 atoms in the primitive cell, 48.69 Å³ per atom, 2.51 g/cm³", "Neighbours: Ti has 4 Br (1 at 2.33 and 3 at 2.34 Å) [TiBr₄ tetrahedron]. Br1 has 1 Ti at 2.33 Å. Br2 has 1 Ti at 2.34 Å.", "The strongest bonds, judged by their lengths, form separate TiBr₄ groups, and the shortest contact between those is Br–Br at 4.47 Å.", "Formation energy: −1.239 eV per atom, from hcp Ti (space group P6_3/mmc) and solid Br₂ (space group Cmce).", "Magnetism: no moments survive from a start with parallel spins.", "Band gap (PBE): 2.86 eV, direct, at Γ."], "on_the_method": {"caveats": ["Its layers, chains or molecules are all but unbound in this functional, so its volume probably depends on where the relaxation stopped."]}}, "run_times": {"this_calculation": ["The learned potential PET-MAD, first guess at the structure, which DFT may not use (40 atoms): 17 s on 4 vCPUs (AMD EPYC).", "VASP, PBE single point (40 atoms, 4 k-points, spin-polarised, light settings): 3.5 min on 32 vCPUs (AMD EPYC).", "The learned potential PET-OMat, finite-difference Hessian to precondition DFT's relaxation, 3 runs (40 atoms): 10 to 12 s each on 4 vCPUs (AMD EPYC), summing to 34 s.", "VASP, PBE relaxation, 3 runs (40 atoms): from 19 min (3×3×3 k-mesh, 3 steps) to 28 min (4 k-points, 10 steps) on 32 vCPUs (AMD EPYC), summing to 71 min.", "VASP, PBE single point with band energies (40 atoms, 2×2×2 k-mesh, bands at 8 k-points): 13 min on 32 vCPUs (AMD EPYC).", "Together these used 47 vCPU-hours."]}}